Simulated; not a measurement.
{"formula": "NiPd8Cu2", "space_group": "C2/m", "property": "electric field gradients and quadrupole couplings", "method": {"name": "r²SCAN", "program": "our DFT code", "known_error": "These runs use our DFT code's usual PAW data, as the ground state did."}, "notes": ["The gradients are for atoms at rest. Vzz is the tensor's principal value of largest size. A coupling is the size of eQVzz/h, for the isotope's tabulated quadrupole moment Q (Stone, IAEA, INDC(NDS)-0833, 2021). A site's number counts its element's sites in the structure's order.", "The gradients are those of the magnetic state, whose order, uneven filling of the orbitals or slight distortion can give a site a gradient or an asymmetry that the structure's symmetry forbids. Where it makes a site's atoms differ, the largest is given. An NQR line leaves out the hyperfine field of that order, which would split it.", "The remaining notes are on the crystal's structure and ground state.", "r²SCAN can give a metal moments that are too large, or that the real one lacks, and can choose the wrong order."], "caution": "Some of these results are doubtful; see the notes after them.", "values": {"sites": {"Ni": {"Vzz_1e21_V_per_m2": -2.41, "asymmetry": 0.98, "isotope": "61Ni", "quadrupole_coupling_size_MHz": 9.45, "highest_NQR_line_MHz": 5.42}, "Pd1": {"Vzz_1e21_V_per_m2": 0.33, "asymmetry": 0.25, "isotope": "105Pd", "quadrupole_coupling_size_MHz": 5.26, "highest_NQR_line_MHz": 1.56}, "Pd2": {"Vzz_1e21_V_per_m2": -1.29, "asymmetry": 0.44, "isotope": "105Pd", "quadrupole_coupling_size_MHz": 20.5, "highest_NQR_line_MHz": 5.95}, "Pd3": {"Vzz_1e21_V_per_m2": 0.95, "asymmetry": 0.06, "isotope": "105Pd", "quadrupole_coupling_size_MHz": 15.1, "highest_NQR_line_MHz": 4.53}, "Pd4": {"Vzz_1e21_V_per_m2": -1.53, "asymmetry": 0.19, "isotope": "105Pd", "quadrupole_coupling_size_MHz": 24.5, "highest_NQR_line_MHz": 7.29}, "Cu": {"Vzz_1e21_V_per_m2": 0.66, "asymmetry": 0.61, "Vzz_axis": "at 37° to its shortest bond (to Pd)", "isotope": "63Cu", "quadrupole_coupling_size_MHz": 3.49, "highest_NQR_line_MHz": 1.85}}}, "structure": {"cell": {"a": 13.721, "b": 3.872, "c": 6.079, "beta": 106.43}, "sites": [["Ni", "2a", 0, 0, 0], ["Pd", "4i", 0.0945, 0, 0.4505], ["Pd", "4i", 0.1812, 0, 0.9127], ["Pd", "4i", 0.361, 0, 0.8102], ["Pd", "4i", 0.4539, 0, 0.2684], ["Cu", "4i", 0.2733, 0, 0.3641]], "relaxed_in": "r²SCAN", "starting_structure": "a calculated one from the Alexandria database"}, "ground_state": {"method": "r²SCAN", "program": "our DFT code", "energy_above_hull_meV_per_atom": 19, "magnetic_order": "ferromagnetic"}, "notes_on_the_results": {"notes": ["The gradient at Pd1, Pd2, Pd3 and Pd4 is what is left of large parts that cancel. In our repeats of gradients over 0.3 × 10²¹ V/m² that passed our other checks, our DFT code's and VASP's sizes differed by over a quarter at 3 of 36 sites of Pd.", "The gradient at Ni is less sure than the known error says. In our repeats of gradients over 0.3 × 10²¹ V/m² that passed our other checks, our DFT code's and VASP's sizes differed by over a quarter at 17 of 48 sites of Ni, against 4% of the sites of most other elements.", "At Ni, Pd1, Pd2, Pd3 and Pd4, a coarser mesh of k-points may change the gradient by up to a quarter, or by 0.04 × 10²¹ V/m² where it is small.", "Where the asymmetry is near 1, Vzz's sign and axis say little."]}, "run_times": {"this_property": ["Our DFT code, r²SCAN single point with electric field gradients (11 atoms, 1,280 k-points, spin-polarised): 4.4 min on 16 vCPUs (Intel Xeon).", "Our DFT code, r²SCAN single point with electric field gradients on a coarser k-mesh as a check (11 atoms, 600 k-points, spin-polarised): 95 s on 16 vCPUs (Intel Xeon).", "Together these used 95 vCPU-minutes."]}}